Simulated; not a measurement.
{"formula": "Gd2Pd2Pb", "space_group": "P4/mbm", "property": "orbital make-up of the electronic states", "method": {"name": "r²SCAN, with Löwdin's projections of the states", "program": "our DFT code", "known_error": "In our tests on 61 crystals, our DFT code and VASP agreed within 0.05 eV on a centre and 1 point on a share nine times in ten, but another choice of orbitals often changes a share by 10 to 60% of itself, and typically moves a centre by 0.1 eV, or by 0.3 for an early metal's d and 0.7 for a metal's p."}, "notes": ["Our DFT code projects the states on free atoms' orbitals, made orthogonal by Löwdin's method, and our own script averages over energy, so counts and shares are approximate.", "A shell's centre is the mean energy of the middle 80% of its filled states, over all its element's atoms, and its marks are the means around their 10% and 90% points. Its count includes its share of the bonds, so a formally empty shell has one too.", "r²SCAN puts Gd's filled 4f states about 3 eV too high, and its empty ones too low.", "Energies are from the Fermi level, and states are counted down to −12 eV, or −17 for Gd 5d, Pb 6s and Pb 6p. A shell may have gaps between its marks, so its centre is a mean and needn't be a level. Weight in a distant band can pull a mark far out, and the centre too.", "Densities of states are of both spins, and are converged to about 5%, except beside narrow peaks and in dips. Those at the Fermi level are averaged over about 0.1 eV, so beside a steep edge they take in its tail.", "The rest of the states lies in shells that aren't named, such as most elements' outer s, or in no orbital, as between the atoms. Most metals' empty p shells aren't projected on, so their neighbours' counts and shares take in part of that weight.", "The d shell of Gd is wide enough to take in part of the neighbours' states, so its weight in the filled states and at the Fermi level can be too high.", "These states are calculated without spin–orbit coupling, which would split Gd 4f and Pb 6p.", "The remaining notes are on the crystal's structure and ground state.", "r²SCAN can choose the wrong magnetic order in a metal."], "caution": "The crystal's structure or ground state is in some doubt; see the notes after the results.", "values": {"filled_shells": {"Gd 5d": {"electrons_per_atom": 2.0, "centre_eV": -2.47, "lower_mark_eV": -5.3, "upper_mark_eV": -0.3}, "Gd 4f": {"electrons_per_atom": 7.1, "centre_eV": -5.51, "lower_mark_eV": -5.6, "upper_mark_eV": -5.5}, "Pd 4d": {"electrons_per_atom": 9.3, "centre_eV": -3.36, "lower_mark_eV": -4.2, "upper_mark_eV": -2.3}, "Pb 6s": {"electrons_per_atom": 1.5, "centre_eV": -8.9, "lower_mark_eV": -9.7, "upper_mark_eV": -4.6}, "Pb 6p": {"electrons_per_atom": 2.8, "centre_eV": -2.43, "lower_mark_eV": -4.5, "upper_mark_eV": -0.5}}, "states_at_the_fermi_level_per_eV_per_atom": 0.5, "mean_states_per_eV_per_atom_in_ranges_from_the_fermi_level": {"−1.5 to 0 eV": 0.49, "−0.3 to 0 eV": 0.49, "0 to 0.3 eV": 0.59, "0 to 1.5 eV": 0.7}, "shares_at_the_fermi_level_percent": {"Gd 5d": 52, "Pb 6p": 16, "Pd 4d": 10, "Gd 4f": 3, "Pb 6s": 1, "the rest": 18}, "states_at_the_fermi_level_per_eV_per_atom_of_its_element": {"Gd 5d": 0.65, "Gd 4f": 0.042, "Pd 4d": 0.12, "Pb 6s": 0.032, "Pb 6p": 0.4}}, "structure": {"cell": {"a": 7.824, "c": 3.74}, "sites": [["Gd", "4g", 0.1743, 0.6743, 0], ["Pd", "4h", 0.3749, 0.8749, 0.5], ["Pb", "2b", 0, 0, 0.5]], "relaxed_in": "r²SCAN", "starting_structure": "a measured one from the Crystallography Open Database"}, "ground_state": {"method": "r²SCAN", "program": "our DFT code", "energy_above_hull_meV_per_atom": 0, "magnetic_order": "antiferromagnetic", "kind_of_order_is_decided_in_this_method": false}, "notes_on_the_results": {"notes": ["Within 1.5 eV of the Fermi level the density of states, per eV and atom and averaged over about 0.1 eV, is highest (4.55) at the upper end of that range. Within 1.5 eV of the Fermi level it is lowest (0.40) at −1.15 eV.", "The remaining notes are on the crystal's structure and ground state.", "The magnetic order is undecided, since the lowest states are too close to rank with confidence."]}, "run_times": {"this_property": ["Our DFT code, r²SCAN single point with density of states (20 atoms, 6×6×6 k-mesh, 11×11×11 k-mesh for the density of states, spin-polarised): 11 min on 16 vCPUs (AMD EPYC)."]}}